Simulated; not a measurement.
{"formula": "CoGeO3", "space_group": "C2/c", "property": "Bader charges", "method": {"name": "r²SCAN+U (U = 2.3 eV on Co), with Bader's analysis of the density", "program": "our DFT code", "known_error": "In our tests on over 100 crystals, our DFT code's and VASP's mean charges of an element differed by 0.01 e in the median, and by about 0.3 e at most, in perchlorates, where our DFT code's match a calculation with all the electrons."}, "notes": ["A Bader charge is not an oxidation state: in a salt it's usually smaller, and in an alloy it also counts how the atoms share the space.", "Our own script averages the atoms' charges, and gives any maximum of the density on a bond between two like atoms of a non-metal or metalloid to those atoms.", "The remaining notes are on the crystal's structure and ground state.", "A real form can lie above another if it is made at high pressure or temperature. DFT can also misrank two forms, as r²SCAN puts rutile above anatase, and hcp Co above bcc.", "In our tests on oxides, the gap in r²SCAN with a U missed measured ones by 0.5 eV on average, and was about as often too wide as too narrow.", "r²SCAN+U can choose the wrong magnetic order, or give one to a crystal that really has none."], "caution": "The crystal's structure or ground state is in some doubt; see the notes after the results.", "structure": {"cell": {"a": 9.636, "b": 9.051, "c": 5.184, "beta": 101.16}, "sites": [["Co", "4e", 0, 0.0923, 0.25], ["Co", "4e", 0, 0.7309, 0.25], ["Ge", "8f", 0.1983, 0.4063, 0.2873], ["O", "8f", 0.1175, 0.2564, 0.1177], ["O", "8f", 0.1173, 0.0908, 0.6349], ["O", "8f", 0.1389, 0.4326, 0.593]], "relaxed_in": "r²SCAN+U (U = 2.3 eV on Co)", "starting_structure": "a measured one from the Crystallography Open Database"}, "values": {"mean_charges_e": {"Co": 1.45, "Ge": 2.45, "O": -1.3}, "mean_basin_volumes_Å3": {"Co": 9.2, "Ge": 7.8, "O": 12.8}}, "ground_state": {"method": "r²SCAN+U", "program": "our DFT code", "energy_above_hull_meV_per_atom": 12, "magnetic_order": "antiferromagnetic"}, "notes_on_the_results": {"notes": ["The remaining notes are on the crystal's structure and ground state.", "One compound that might be among its lowest competing phases, Co₂₉Ge₁₃O₅₆ (from the Materials Project, space group R3, with 98 atoms in its primitive cell), went uncalculated, so the energy above the hull may be too low.", "Another structure of this formula, one built by analogy with a form of MnGeO₃, in space group R-3, lies 8 meV per atom below the crystal."]}, "run_times": {"this_property": ["Our DFT code, r²SCAN+U single point with Bader charges (40 atoms, 96 k-points, spin-polarised): 1.7 min on 16 vCPUs (Intel Xeon)."]}}